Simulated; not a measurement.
{"formula": "BaAg2Te2", "space_group": "Pnma", "property": "surface energy and band edges", "of": {"face": "(2 1 0)", "termination": "2 Ag, with Ba at 0.43 Å beneath it as cut"}, "method": {"name": "r²SCAN+rVV10 on a slab, with HSE06 for the band edges that are marked so", "program": "our DFT code", "known_error": "In our tests on ten faces, ionisation energies were on average 0.4 eV off in HSE06 and 0.8 in r²SCAN, and up to 1.1 and 1.7 too low (MgO), and seven faces' affinities 0.3 and 0.4 eV off on average, and up to 0.9 and 1.2; the surface energy is untested."}, "notes": ["The slab is bare and stoichiometric. A learned potential (PET-OMat) chose its cut and starting positions, from which r²SCAN+rVV10 relaxed it, with its middle held. A reconstruction may have been missed.", "The remaining notes are on the crystal's structure and ground state.", "r²SCAN+rVV10 puts Cu's and Ag's filled d levels too high, so such a compound's gap is typically 0.6 to 1.1 eV too narrow, and can close.", "With spin–orbit coupling a gap in r²SCAN+rVV10 is usually too narrow, so it needn't be nearer the real one than the gap without."], "caution": "The crystal's structure or ground state is in some doubt; see the notes after the results.", "structure": {"cell": {"a": 10.908, "b": 4.602, "c": 11.824}, "sites": [["Ag", "4c", 0.0566, 0.25, 0.0816], ["Ag", "4c", 0.0574, 0.25, 0.5475], ["Ba", "4c", 0.2543, 0.25, 0.8066], ["Te", "4c", 0.3149, 0.25, 0.5196], ["Te", "4c", 0.4794, 0.25, 0.1886]], "relaxed_in": "r²SCAN+rVV10", "starting_structure": "a calculated one from the Materials Project", "slab": {"atoms": 100, "thickness_A": 17.6, "surface_cell": {"a": 11.82, "b": 14.27, "gamma": 90.0}}}, "values": {"surface_energy_J_per_m2": 0.55, "ionisation_energy_eV": 4.2, "electron_affinity_eV": 3.1, "ionisation_energy_hse06_eV": 4.38, "electron_affinity_hse06_eV": 2.91, "gap_at_face_eV": 1.1, "tensile_surface_stress_averaged_over_directions_N_per_m": 0.3, "outer_atoms_move_out_from_slab_middle_A": {"Ag": {"least": -0.65, "greatest": -0.47}}}, "ground_state": {"method": "r²SCAN+rVV10", "program": "our DFT code", "energy_above_hull_meV_per_atom": 0, "magnetic_order": "none"}, "notes_on_the_results": {"notes": ["The cut breaks 7.1 Ag–Te (2.79 to 2.87 Å) and 7.1 Ba–Te (3.49 to 3.71 Å) bonds per nm², besides 2.4 Ag–Ag (2.85 to 3.25 Å) contacts, for the two new faces together.", "The values leave out spin–orbit coupling, which takes the crystal's gap from 1.10 to 0.98 eV, and can move both band edges.", "Another cut of this face gives 0.57 J/m².", "The remaining notes are on the crystal's structure and ground state.", "An estimate puts this formula's other structure higher. It rests on a stored DFT result in VASP's r²SCAN+rVV10, shifted by a fit to the scale of our DFT code's r²SCAN+rVV10. Only the shift depends on a structure that a learned potential relaxed.", "The ground state's band edges weren't searched for again with spin–orbit coupling, so its gap with that may be too wide."]}, "run_times": {"this_property": ["The learned potential PET-OMat, first guess at the structure, which DFT may not use (20 atoms): 9 s on 4 vCPUs (Intel Xeon).", "The learned potential PET-OMat, screening and relaxations of candidate slabs, 3 runs (at most 128 atoms): from 51 s (1 face) to 12 min (14 faces) on 16 vCPUs (AMD EPYC), summing to 14 min.", "Our DFT code, r²SCAN+rVV10 relaxation in a fixed cell, 10 runs (cell with vacuum): from 21 s (20 atoms, 8 k-points, 5 steps) to 2.8 min (100 atoms, 4 k-points, 7 steps) on 16 vCPUs, summing to 9.8 min.", "Our DFT code, r²SCAN+rVV10 single point (60 atoms, 4 k-points, cell with vacuum): 7 s on one H100 GPU.", "Our DFT code, r²SCAN+rVV10 single point, 8 runs (20 atoms): from 15 s (6 k-points, cell with vacuum) to 55 s (28 k-points) on 4 vCPUs, summing to 4.0 min.", "Our DFT code, r²SCAN+rVV10 single point, 10 runs: from 7 s (20 atoms, 63 k-points) to 75 s (100 atoms, 4 k-points, cell with vacuum) on 16 vCPUs, summing to 5.7 min.", "Our DFT code, r²SCAN+rVV10 single point with band energies, 5 runs (cell with vacuum): from 44 s (40 atoms, 21 k-points, bands at 18 k-points) to 5.3 min (100 atoms, 4 k-points, bands at 12 k-points) on 16 vCPUs, summing to 12 min.", "Our DFT code, r²SCAN+rVV10 single point with band energies, 2 runs (20 atoms, bands at 1 k-point): 17 s (12 k-points) and 23 s (32 k-points) on 4 vCPUs (AMD EPYC).", "Our DFT code, HSE06 single point (20 atoms, 32 k-points): 24 s on 32 vCPUs (AMD EPYC).", "Our DFT code, HSE06 single point, 5 runs (cell with vacuum): from 48 s (20 atoms, 6 k-points) to 3.3 min (60 atoms, 2 k-points) on 16 vCPUs, summing to 9.0 min.", "Together these used 14 vCPU-hours and 7 s of an H100.", "These runs were for 5 cuts of its faces together."]}}